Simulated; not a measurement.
{"material": "Bi(0001) on WSi₂(001) (molybdenum disilicide structure)", "family": "metal films on silicides and a germanide", "design": {"metal": "Bi(0001)", "substrate": "WSi2(001)"}, "interface": "Bi(0001) on WSi₂(001) (molybdenum disilicide structure)", "metal_structure": "α-arsenic", "model": "A clean film on a clean face, at 0 K. It is strained to a common cell with at least six of its atoms to a layer, and never to a smaller one or a multiple of that, even where the two lattices match, so it usually meets the face at many different sites. The work of adhesion is the work to part them, or twice the metal's surface energy if that is less. The contact angle follows from it by the Young–Dupré equation.", "method": "r²SCAN+rVV10 with PAW at 450 eV, in the DFT code. The learned potential PET-MAD searched for the face's reconstruction and the film's placing, and DFT relaxed the lowest that it found, with the ceramic's lower half held and the film's outer layers rigid. There is no dipole correction. Each material's crystal and surface energy, and an insulator's band edges, were calculated once beforehand, and aren't among this design's timed runs.", "check_against_measurements": {"summary": "No measurement of wetting was found for these crystals, so the values are unchecked. On insulating oxides and halides, the same method's changes were 0.73 J/m² off, against 0.84 for predicting none.", "properties": {}}, "warnings": ["There is no spin–orbit coupling, which weakens the bonds of metallic bismuth, and lowers the conduction edge of a compound of lead or bismuth."], "work_of_adhesion_J_per_m2": 0.62, "work_to_part_J_per_m2": 0.97, "work_to_part_before_sides_relax_J_per_m2": 1.06, "work_to_part_by_PET_MAD_J_per_m2": 0.51, "given_back_as_sides_relax_J_per_m2": {"film": 0.06, "ceramic": 0.02}, "contact_angle_degrees": 0, "metal_surface_energy_J_per_m2": 0.31, "ceramic_surface_energy_mean_of_both_faces_J_per_m2": 2.97, "first_layer_above_highest_ceramic_atom_angstrom": 2.45, "first_layer_to_nearest_ceramic_atom": {"Bi–Si": {"least_angstrom": 2.76, "mean_angstrom": 2.85, "film_atoms": 7, "film_atoms_near_the_least": 7, "near_means_within_angstrom": 0.35}, "Bi–W": {"least_angstrom": 3.76, "mean_angstrom": 4.0, "film_atoms": 7, "film_atoms_near_the_least": 4, "near_means_within_angstrom": 0.35}}, "in_the_top_angstrom_of_a_cell_of_the_bare_face": "1 Si", "area_angstrom2": 123.3, "film_principal_strains": [0.0402, -0.0432], "angle_as_laid_between_film_shortest_in_plane_bond_and_face_shortest_repeat_degrees": 11.3, "k_mesh": [6, 1, 1], "crystals": ["WSi₂ is indexed in I4/mmm, with a = 3.205 Å, c = 7.796 Å, as DFT relaxed it. It started from the Crystallography Open Database's entry 1532195, which PET-MAD relaxed first.", "Bi is indexed in R-3m, with a = 4.521 Å, c = 12.034 Å, as DFT relaxed it. It started from the Crystallography Open Database's entry 9009658, which PET-MAD relaxed first."], "structure_relaxed_by_PET_MAD": {"cell_angstrom": [[3.205, 3.205, 0.0], [-19.233, 19.233, 0.0], [0.0, 0.0, 33.611]], "elements": ["Si", "Si", "Si", "Si", "Si", "Si", "Si", "Si", "Si", "Si", "Si", "Si", "W", "W", "W", "W", "W", "W", "W", "W", "W", "W", "W", "W", "Si", "Si", "Si", "Si", "Si", "Si", "Si", "Si", "Si", "Si", "Si", "Si", "Si", "Si", "Si", "Si", "Si", "Si", "Si", "Si", "Si", "Si", "Si", "Si", "W", "W", "W", "W", "W", "W", "W", "W", "W", "W", "W", "W", "Si", "Si", "Si", "Si", "Si", "Si", "Si", "Si", "Si", "Si", "Si", "Si", "Si", "Si", "Si", "Si", "Si", "Si", "Si", "Si", "Si", "Si", "Si", "Si", "W", "W", "W", "W", "W", "W", "W", "W", "W", "W", "W", "W", "Si", "Si", "Si", "Si", "Si", "Si", "Si", "Si", "Si", "Si", "Si", "Si", "Bi", "Bi", "Bi", "Bi", "Bi", "Bi", "Bi", "Bi", "Bi", "Bi", "Bi", "Bi", "Bi", "Bi", "Bi", "Bi", "Bi", "Bi", "Bi", "Bi", "Bi", "Bi", "Bi", "Bi", "Bi", "Bi", "Bi", "Bi", "Bi", "Bi", "Bi", "Bi", "Bi", "Bi", "Bi", "Bi", "Bi", "Bi", "Bi", "Bi", "Bi", "Bi"], "positions_angstrom": [[-14.425, 17.63, 5.5], [-14.425, 20.835, 5.5], [-11.219, 14.424, 5.5], [-11.219, 17.63, 5.5], [-8.014, 11.219, 5.5], [-8.014, 14.424, 5.5], [-4.808, 8.013, 5.5], [-4.808, 11.219, 5.5], [-1.603, 4.808, 5.5], [-1.603, 8.013, 5.5], [1.602, 1.603, 5.5], [1.602, 4.808, 5.5], [-16.027, 16.027, 6.761], [-16.027, 19.233, 6.761], [-12.822, 12.822, 6.761], [-12.822, 16.027, 6.761], [-9.616, 9.616, 6.761], [-9.616, 12.822, 6.761], [-6.411, 6.411, 6.761], [-6.411, 9.616, 6.761], [-3.206, 3.206, 6.761], [-3.206, 6.411, 6.761], [-0.0, 0.0, 6.761], [-0.0, 3.206, 6.761], [-14.424, 17.63, 8.028], [-17.63, 17.63, 8.028], [-11.219, 14.424, 8.028], [-14.424, 14.424, 8.028], [-8.014, 11.219, 8.028], [-11.219, 11.219, 8.028], [-4.808, 8.014, 8.028], [-8.014, 8.014, 8.028], [-1.603, 4.808, 8.028], [-4.808, 4.808, 8.028], [1.603, 1.603, 8.028], [-1.603, 1.603, 8.028], [-16.027, 16.027, 9.328], [-16.027, 19.233, 9.328], [-12.822, 12.822, 9.328], [-12.822, 16.027, 9.328], [-9.616, 9.616, 9.328], [-9.616, 12.822, 9.328], [-6.411, 6.411, 9.328], [-6.411, 9.616, 9.328], [-3.205, 3.206, 9.328], [-3.205, 6.411, 9.328], [-0.0, 0.0, 9.328], [0.0, 3.206, 9.328], [-14.424, 17.63, 10.631], [-17.63, 17.63, 10.631], [-11.219, 14.424, 10.631], [-14.424, 14.424, 10.631], [-8.014, 11.219, 10.631], [-11.219, 11.219, 10.631], [-4.808, 8.014, 10.631], [-8.014, 8.014, 10.631], [-1.603, 4.808, 10.631], [-4.808, 4.808, 10.631], [1.603, 1.603, 10.631], [-1.603, 1.603, 10.631], [-16.022, 16.029, 11.923], [-16.026, 19.236, 11.92], [-12.822, 12.82, 11.926], [-12.819, 16.027, 11.924], [-9.616, 9.618, 11.924], [-9.615, 12.821, 11.924], [-6.409, 6.414, 11.922], [-6.41, 9.617, 11.924], [-3.201, 3.204, 11.924], [-3.198, 6.413, 11.924], [-0.003, -0.003, 11.922], [-0.002, 3.202, 11.925], [-14.417, 17.637, 13.22], [-14.42, 20.84, 13.229], [-11.222, 14.42, 13.235], [-11.217, 17.629, 13.241], [-8.013, 11.221, 13.233], [-8.015, 14.425, 13.239], [-4.801, 8.013, 13.231], [-4.809, 11.22, 13.229], [-1.595, 4.808, 13.24], [-1.59, 8.022, 13.225], [1.594, 1.594, 13.229], [1.597, 4.798, 13.236], [-12.821, 19.25, 14.482], [-16.018, 19.235, 14.492], [-9.623, 16.026, 14.508], [-12.826, 16.031, 14.504], [-6.403, 12.819, 14.491], [-9.616, 12.819, 14.501], [-3.202, 9.621, 14.501], [-6.422, 9.622, 14.486], [0.009, 6.414, 14.497], [-3.19, 6.421, 14.502], [3.189, 3.195, 14.49], [-0.005, 3.186, 14.496], [-14.408, 17.639, 15.746], [-14.429, 20.857, 15.779], [-11.216, 14.419, 15.795], [-11.228, 17.64, 15.792], [-8.017, 11.239, 15.775], [-8.017, 14.432, 15.799], [-4.805, 8.017, 15.772], [-4.806, 11.201, 15.753], [-1.582, 4.814, 15.786], [-1.576, 8.028, 15.773], [1.599, 1.567, 15.773], [1.59, 4.8, 15.798], [-27.71, 36.586, 18.568], [-26.428, 32.415, 18.236], [-21.652, 31.765, 18.281], [-20.406, 27.52, 18.573], [-15.812, 26.643, 18.245], [-14.472, 22.448, 18.282], [-32.173, 37.555, 18.242], [-30.362, 35.903, 20.105], [-25.671, 34.851, 19.989], [-24.108, 31.013, 20.047], [-19.785, 30.104, 20.066], [-18.429, 25.786, 20.067], [-13.8, 25.007, 19.997], [-31.597, 40.096, 19.929], [-29.458, 38.545, 22.487], [-28.085, 34.424, 22.487], [-23.506, 33.508, 22.487], [-22.132, 29.387, 22.487], [-17.553, 28.471, 22.487], [-16.179, 24.35, 22.487], [-14.805, 20.229, 22.487], [-27.474, 36.866, 24.1], [-26.1, 32.745, 24.1], [-21.521, 31.829, 24.1], [-20.148, 27.708, 24.1], [-15.568, 26.792, 24.1], [-14.195, 22.671, 24.1], [-32.053, 37.782, 24.1], [-30.069, 36.103, 26.498], [-25.49, 35.187, 26.498], [-24.116, 31.066, 26.498], [-19.537, 30.15, 26.498], [-18.163, 26.029, 26.498], [-13.584, 25.113, 26.498], [-31.443, 40.224, 26.498], [-29.458, 38.545, 28.111], [-28.085, 34.424, 28.111], [-23.506, 33.508, 28.111], [-22.132, 29.387, 28.111], [-17.553, 28.471, 28.111], [-16.179, 24.35, 28.111], [-14.805, 20.229, 28.111]]}, "structure_relaxed_by_DFT": {"cell_angstrom": [[3.205, 3.205, 0.0], [-19.233, 19.233, 0.0], [0.0, 0.0, 33.611]], "elements": ["Si", "Si", "Si", "Si", "Si", "Si", "Si", "Si", "Si", "Si", "Si", "Si", "W", "W", "W", "W", "W", "W", "W", "W", "W", "W", "W", "W", "Si", "Si", "Si", "Si", "Si", "Si", "Si", "Si", "Si", "Si", "Si", "Si", "Si", "Si", "Si", "Si", "Si", "Si", "Si", "Si", "Si", "Si", "Si", "Si", "W", "W", "W", "W", "W", "W", "W", "W", "W", "W", "W", "W", "Si", "Si", "Si", "Si", "Si", "Si", "Si", "Si", "Si", "Si", "Si", "Si", "Si", "Si", "Si", "Si", "Si", "Si", "Si", "Si", "Si", "Si", "Si", "Si", "W", "W", "W", "W", "W", "W", "W", "W", "W", "W", "W", "W", "Si", "Si", "Si", "Si", "Si", "Si", "Si", "Si", "Si", "Si", "Si", "Si", "Bi", "Bi", "Bi", "Bi", "Bi", "Bi", "Bi", "Bi", "Bi", "Bi", "Bi", "Bi", "Bi", "Bi", "Bi", "Bi", "Bi", "Bi", "Bi", "Bi", "Bi", "Bi", "Bi", "Bi", "Bi", "Bi", "Bi", "Bi", "Bi", "Bi", "Bi", "Bi", "Bi", "Bi", "Bi", "Bi", "Bi", "Bi", "Bi", "Bi", "Bi", "Bi"], "positions_angstrom": [[-14.425, 17.63, 5.5], [-14.425, 20.835, 5.5], [-11.219, 14.424, 5.5], [-11.219, 17.63, 5.5], [-8.014, 11.219, 5.5], [-8.014, 14.424, 5.5], [-4.808, 8.013, 5.5], [-4.808, 11.219, 5.5], [-1.603, 4.808, 5.5], [-1.603, 8.013, 5.5], [1.602, 1.603, 5.5], [1.602, 4.808, 5.5], [-16.027, 16.027, 6.761], [-16.027, 19.233, 6.761], [-12.822, 12.822, 6.761], [-12.822, 16.027, 6.761], [-9.616, 9.616, 6.761], [-9.616, 12.822, 6.761], [-6.411, 6.411, 6.761], [-6.411, 9.616, 6.761], [-3.206, 3.206, 6.761], [-3.206, 6.411, 6.761], [-0.0, 0.0, 6.761], [-0.0, 3.206, 6.761], [-14.424, 17.63, 8.028], [-17.63, 17.63, 8.028], [-11.219, 14.424, 8.028], [-14.424, 14.424, 8.028], [-8.014, 11.219, 8.028], [-11.219, 11.219, 8.028], [-4.808, 8.014, 8.028], [-8.014, 8.014, 8.028], [-1.603, 4.808, 8.028], [-4.808, 4.808, 8.028], [1.603, 1.603, 8.028], [-1.603, 1.603, 8.028], [-16.027, 16.027, 9.328], [-16.027, 19.233, 9.328], [-12.822, 12.822, 9.328], [-12.822, 16.027, 9.328], [-9.616, 9.616, 9.328], [-9.616, 12.822, 9.328], [-6.411, 6.411, 9.328], [-6.411, 9.616, 9.328], [-3.205, 3.206, 9.328], [-3.205, 6.411, 9.328], [0.0, 0.0, 9.328], [0.0, 3.206, 9.328], [-14.424, 17.63, 10.631], [-17.63, 17.63, 10.631], [-11.219, 14.424, 10.631], [-14.424, 14.424, 10.631], [-8.014, 11.219, 10.631], [-11.219, 11.219, 10.631], [-4.808, 8.014, 10.631], [-8.014, 8.014, 10.631], [-1.603, 4.808, 10.631], [-4.808, 4.808, 10.631], [1.603, 1.603, 10.631], [-1.603, 1.603, 10.631], [-16.026, 16.03, 11.934], [-16.029, 19.23, 11.933], [-12.824, 12.826, 11.935], [-12.82, 16.03, 11.935], [-9.616, 9.616, 11.94], [-9.616, 12.822, 11.937], [-6.413, 6.409, 11.934], [-6.416, 9.614, 11.939], [-3.2, 3.208, 11.937], [-3.201, 6.412, 11.935], [-0.005, -0.005, 11.934], [-0.0, 3.206, 11.937], [-14.415, 17.639, 13.231], [-14.428, 20.837, 13.246], [-11.222, 14.426, 13.237], [-11.222, 17.641, 13.253], [-8.014, 11.222, 13.256], [-8.014, 14.427, 13.248], [-4.813, 8.009, 13.245], [-4.82, 11.212, 13.242], [-1.587, 4.812, 13.261], [-1.588, 8.02, 13.234], [1.592, 1.584, 13.24], [1.598, 4.804, 13.242], [-12.823, 19.256, 14.489], [-16.021, 19.223, 14.508], [-9.626, 16.038, 14.495], [-12.818, 16.035, 14.513], [-6.406, 12.819, 14.512], [-9.62, 12.827, 14.528], [-3.206, 9.603, 14.508], [-6.433, 9.612, 14.504], [0.02, 6.422, 14.52], [-3.19, 6.42, 14.498], [3.18, 3.189, 14.511], [0.005, 3.188, 14.496], [-14.391, 17.626, 15.766], [-14.452, 20.864, 15.818], [-11.222, 14.44, 15.805], [-11.227, 17.651, 15.83], [-8.032, 11.248, 15.825], [-8.034, 14.45, 15.811], [-4.811, 7.987, 15.801], [-4.809, 11.171, 15.778], [-1.565, 4.828, 15.848], [-1.577, 8.028, 15.789], [1.599, 1.54, 15.801], [1.578, 4.816, 15.806], [-27.695, 36.525, 18.503], [-26.295, 32.465, 18.189], [-21.653, 31.798, 18.201], [-20.334, 27.558, 18.515], [-15.906, 26.584, 18.197], [-14.412, 22.496, 18.301], [-32.175, 37.62, 18.194], [-30.405, 35.886, 20.028], [-25.553, 34.903, 19.948], [-24.091, 31.02, 20.032], [-19.741, 30.178, 20.022], [-18.409, 25.732, 20.019], [-13.77, 25.052, 19.987], [-31.543, 40.139, 19.963], [-29.465, 38.54, 22.4], [-28.091, 34.418, 22.4], [-23.512, 33.503, 22.4], [-22.138, 29.381, 22.4], [-17.559, 28.466, 22.4], [-16.186, 24.344, 22.4], [-14.812, 20.223, 22.4], [-27.481, 36.861, 24.012], [-26.107, 32.739, 24.012], [-21.528, 31.824, 24.012], [-20.154, 27.702, 24.012], [-15.575, 26.786, 24.012], [-14.201, 22.665, 24.012], [-32.06, 37.776, 24.012], [-30.076, 36.098, 26.411], [-25.496, 35.182, 26.411], [-24.123, 31.06, 26.411], [-19.544, 30.145, 26.411], [-18.17, 26.023, 26.411], [-13.591, 25.108, 26.411], [-31.449, 40.219, 26.411], [-29.465, 38.54, 28.024], [-28.091, 34.418, 28.024], [-23.512, 33.503, 28.024], [-22.138, 29.381, 28.024], [-17.559, 28.466, 28.024], [-16.186, 24.344, 28.024], [-14.812, 20.223, 28.024]]}, "work_of_adhesion_is_capped": "The calculated work to part is larger than the metal's own work of cohesion, so the work of adhesion is the latter. The work to part is the interface's, and a margin of under about 0.1 J/m² doesn't settle which would break first.", "run_times": ["search of a film's placings with PET-MAD (150 atoms): 86 s on 16 vCPUs (AMD EPYC).", "r²SCAN+rVV10 relaxation of a slab, 5 runs (42 to 150 atoms): 76 to 385 s each on 16 vCPUs (AMD EPYC, Intel Xeon)."]}